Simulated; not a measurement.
{"formula": "SiC", "crystal": "4H-SiC", "space_group": "P6_3mc", "property": "how much a point defect lowers the lattice thermal conductivity", "of": {"defect": "K on C's site", "site": "2b (0.3333, 0.6667, 0.4381)", "charge": 1, "unpaired_electrons": 2, "guest's_distance_from_that_site_in_r²SCAN_Å": 0.02, "masses_amu": {"K": 39.1, "C": 12.0}, "1e20_per_cm3_as_percent_of_the_atoms": 0.1}, "series": ["Defects on C's site in 4H-SiC, at a charge of +1, as scatterers of heat", "K on C's site in 4H-SiC, at each charge, as a scatterer of heat", "K on C's site in different crystals, at a charge of +1, as a scatterer of heat"], "method": {"programs": "VASP 6.6.1 for the forces, phono3py 4.13 for three-phonon scattering and the Boltzmann equation, FourPhonon 1.3 for four-phonon scattering, and our own scripts for the sum over the three lowest branches, isotope scattering (by Tamura's formula), relaxations, force constants and T-matrix", "steps": ["The defect's spin and starting structure were taken from a separate search of ours in VASP, among several structures. By that search's energies in r²SCAN, set against HSE06's band edges, this is its stable charge for Fermi levels from 1.45 to 2.38 eV above the valence-band top, in a gap of 3.14 eV.", "It was relaxed in r²SCAN in supercells of 72 and 256 sites, and from r²SCAN's structure in HSE06 and in PBEsol in 72, each at that method's own lattice constants, in a uniform background charge, with its spin held. Since one k-point can distort a defect in the small supercell, r²SCAN relaxed it there with 3 symmetric ones, and the force that one alone then leaves was taken out of the other two methods' relaxations. Its distances and stretching constants are given for the large supercell in r²SCAN, and for the small one in the other two. ", "In each of those, force constants were calculated for the guest and its first neighbours, and for any far-moved or spin-bearing atoms and their neighbours, by moves of ±0.02 Å, with symmetry used for equivalent atoms. HSE06 and PBEsol take the change from the small supercell to the large one from r²SCAN. Further out, to about 8 Å, the change in the force constants comes from the defect's strain and the pure crystal's third-order constants.", "Each phonon's rate of scattering is the T-matrix's, which holds to all orders for one defect in an endless crystal (after Mingo and others, 2010). It's averaged over the defect's orientations, multiplied by the concentration, and added to the phonon's other rates. A rate that is given for a frequency is a weighted mean over the phonons within about 12% of it, each scaled to it as the fourth power (or within about 20% and as the square, for the pure crystal's). So near a sharp resonance it can be far from the rate at that very frequency. Mass and bonds interfere, so their separate parts don't add up to the whole. A resonance here is a frequency at which one scattering channel's phase shift rises through an odd multiple of π/2, where that channel scatters as strongly as it can. It may be sharp or very broad, and is counted only if the shift goes on by at least 0.1π before it falls back. The shifts are found with the crystal's spectrum smoothed over about 0.2% of its highest frequency, so a resonance that needs a sharper feature of that spectrum, such as a flat band's edge, isn't counted. In 200 tests on coarser grids of frequencies and wavevectors, 96% gave the same result within 3%. In the others the lowest resonance moved by up to 60%, or was found on only one grid.", "The pure crystal was relaxed in each method, at 0 K and with no thermal expansion. HSE06's was relaxed in r²SCAN with the hybrid's change in the forces and stress added, as found in a supercell of 72 atoms.", "Its harmonic force constants come from moving each atom by ±0.02 Å, in r²SCAN in a supercell of 256 atoms. HSE06's and PBEsol's are those, plus the method's own difference from r²SCAN in 72 atoms. Each supercell has one k-point, away from Γ, and a cutoff of 420 eV. The dipoles' long-range part has VASP's Born charges in PBEsol, and the electronic permittivity in r²SCAN from our DFT code. It's multiplied by 1.02 in HSE06 and 0.92 in PBEsol, as fitted to their distant force constants.", "Its third- and fourth-order constants were fitted to the forces in small, randomly shaken supercells, in r²SCAN and in PBEsol. HSE06 has no fit of its own. It takes r²SCAN's, with the third order multiplied by 1.03, the ratio of the two methods' cubic forces in one shaken supercell.", "The conductivity is the lattice's alone, with three-phonon, four-phonon and natural isotope scattering, and is a mean over directions unless one is named. Relaxation times were summed over a mesh of 3,703 wavevectors, except in the three lowest branches, which our own script summed over 6,000 distinct ones that crowd towards Γ. There the three- and four-phonon rates are interpolated, with the three-phonon ones near Γ calculated on meshes two and four times as fine. For longer waves than were calculated, both are taken to fall as the square of the frequency. What the full solution of the Boltzmann equation adds to the relaxation times' result was taken from a mesh of 1,125 wavevectors, and the tunnelling between branches was added."], "known_error": "This method missed our pass mark against measurements at 300 K. For 11 impurities that give few free carriers, r²SCAN's added thermal resistivity is typically off by a factor of 1.6, either way, where the mark was 1.5. The worst three are off by 2.5 to 3, and the conductivity itself typically by 22%. Of 21 pairs of their samples that differ clearly, 15 are in the right order. A twelfth impurity gave no result. It's much worse for dopants that give free carriers. For five in Si, 3C-SiC and GaN, the measured added resistivity is typically four times r²SCAN's, and can be far more, probably because the carriers' own scattering is left out. So these values aren't those of a crystal with that many free carriers. The change in the force constants is cut off beyond the nearest atoms, in every method alike. Against r²SCAN's own forces for a frozen sound wave, on ten dopants, that put the bonds' part of the scattering off by about 10% in the middle of the acoustic band, and by a typical factor of 1.5 (2.7 at worst) at the lowest frequencies tested, either way. Against published calculations of 12 defects, r²SCAN's added resistivity is within 40% for nine. For three shallow dopants it's about two to four times smaller than theirs, which we haven't explained."}, "results": {"r²SCAN": {"mean_conductivity_at_300_K_without_free_carriers_W_per_m_K": {"pure": 412, "1e17 per cm³": 408, "1e18 per cm³": 387, "1e19 per cm³": 310, "1e20 per cm³": 162, "1e21 per cm³": 58.4}, "defects_per_cm3_that_lower_it_by": {"a tenth": 2.1e+18, "half": 5.1e+19}, "with_1e20_defects_per_cm3": {"fall_at_300_K_percent": 61, "added_thermal_resistivity_at_300_K_m_K_per_kW": 3.7, "conductivity_at_300_K_with_part_of_the_scattering_W_per_m_K": {"the change of mass alone": 288, "the change of the bonds alone": 179}, "other_conductivities_W_per_m_K": {"across c, at 300 K": {"pure": 438, "with_defects": 166}, "along c, at 300 K": {"pure": 360, "with_defects": 153}, "at 200 K": {"pure": 898, "with_defects": 262}, "at 400 K": {"pure": 260, "with_defects": 121}, "at 600 K": {"pure": 150, "with_defects": 84.5}, "with boundaries that limit free paths to 20 nm, at 300 K": {"pure": 32.1, "with_defects": 23.7}, "with boundaries that limit free paths to 100 nm, at 300 K": {"pure": 93.8, "with_defects": 49.1}, "with boundaries that limit free paths to 1000 nm, at 300 K": {"pure": 233, "with_defects": 82.5}}, "below_which_half_of_the_heat_is_carried_by_relaxation_times_at_300_K": {"frequency_THz": {"pure": 5.1}, "free_path_nm": {"pure": 700}}, "mean_scattering_rates_of_phonons_at_300_K_per_ns": {"2 THz": {"by_the_defects": 0.64, "by_their_mass_alone": 0.069, "by_their_bonds_alone": 0.42, "in_the_pure_crystal": 1.9}, "3 THz": {"by_the_defects": 8.4, "by_their_mass_alone": 0.39, "by_their_bonds_alone": 2.8, "in_the_pure_crystal": 6.6}, "4 THz": {"by_the_defects": 500, "by_their_mass_alone": 1.4, "by_their_bonds_alone": 14, "in_the_pure_crystal": 6.6}, "6 THz": {"by_the_defects": 46, "by_their_bonds_alone": 330, "in_the_pure_crystal": 22}, "8 THz": {"by_the_defects": 110, "by_their_mass_alone": 65, "by_their_bonds_alone": 120, "in_the_pure_crystal": 30}, "12 THz": {"by_the_defects": 150, "by_their_mass_alone": 28, "by_their_bonds_alone": 150, "in_the_pure_crystal": 100}}}, "lowest_resonance": {"frequency_THz": 4.0}, "the_guest's_neighbours": [{"to": "4 Si", "distance_Å": 2.66, "stretching_constant_eV_per_Å2": 5.2}], "C's_neighbours_in_the_pure_crystal": [{"to": "3 Si", "distance_Å": 1.88, "stretching_constant_eV_per_Å2": 10.3}, {"to": "1 Si", "distance_Å": 1.89, "stretching_constant_eV_per_Å2": 9.6}], "principal_stiffnesses_against_moving_that_atom_alone_eV_per_Å2": {"K": [6.1, 6.2, 6.3], "C in the pure crystal": [25.0, 25.5, 25.5]}}, "HSE06": {"mean_conductivity_at_300_K_without_free_carriers_W_per_m_K": {"pure": 454, "1e17 per cm³": 449, "1e18 per cm³": 424, "1e19 per cm³": 334, "1e20 per cm³": 169, "1e21 per cm³": 60.3}, "defects_per_cm3_that_lower_it_by": {"a tenth": 1.8e+18, "half": 4.5e+19}, "with_1e20_defects_per_cm3": {"fall_at_300_K_percent": 63, "added_thermal_resistivity_at_300_K_m_K_per_kW": 3.7, "conductivity_at_300_K_with_part_of_the_scattering_W_per_m_K": {"the change of mass alone": 312, "the change of the bonds alone": 187}, "other_conductivities_W_per_m_K": {"across c, at 300 K": {"pure": 482, "with_defects": 174}, "along c, at 300 K": {"pure": 396, "with_defects": 160}, "at 200 K": {"pure": 973, "with_defects": 269}, "at 400 K": {"pure": 287, "with_defects": 128}, "at 600 K": {"pure": 165, "with_defects": 89.9}, "with boundaries that limit free paths to 20 nm, at 300 K": {"pure": 33.0, "with_defects": 24.4}, "with boundaries that limit free paths to 100 nm, at 300 K": {"pure": 98.2, "with_defects": 50.7}, "with boundaries that limit free paths to 1000 nm, at 300 K": {"pure": 251, "with_defects": 85.3}}, "below_which_half_of_the_heat_is_carried_by_relaxation_times_at_300_K": {"frequency_THz": {"pure": 5.1}, "free_path_nm": {"pure": 820}}, "mean_scattering_rates_of_phonons_at_300_K_per_ns": {"2 THz": {"by_the_defects": 0.67, "by_their_mass_alone": 0.07, "by_their_bonds_alone": 0.43, "in_the_pure_crystal": 1.8}, "3 THz": {"by_the_defects": 9.5, "by_their_mass_alone": 0.39, "by_their_bonds_alone": 2.9, "in_the_pure_crystal": 6.0}, "4 THz": {"by_the_defects": 530, "by_their_mass_alone": 1.4, "by_their_bonds_alone": 15, "in_the_pure_crystal": 5.9}, "6 THz": {"by_the_defects": 45, "by_their_bonds_alone": 330, "in_the_pure_crystal": 20}, "8 THz": {"by_the_defects": 110, "by_their_mass_alone": 65, "by_their_bonds_alone": 120, "in_the_pure_crystal": 30}, "12 THz": {"by_the_defects": 160, "by_their_mass_alone": 28, "by_their_bonds_alone": 150, "in_the_pure_crystal": 91}}}, "lowest_resonance": {"frequency_THz": 3.9}, "the_guest's_neighbours": [{"to": "4 Si", "distance_Å": 2.63, "stretching_constant_eV_per_Å2": 5.4}], "C's_neighbours_in_the_pure_crystal": [{"to": "3 Si", "distance_Å": 1.88, "stretching_constant_eV_per_Å2": 10.8}, {"to": "1 Si", "distance_Å": 1.89, "stretching_constant_eV_per_Å2": 10.1}], "principal_stiffnesses_against_moving_that_atom_alone_eV_per_Å2": {"K": [6.1, 6.2, 6.3], "C in the pure crystal": [25.8, 26.3, 26.3]}}, "PBEsol": {"mean_conductivity_at_300_K_without_free_carriers_W_per_m_K": {"pure": 415, "1e17 per cm³": 411, "1e18 per cm³": 390, "1e19 per cm³": 301, "1e20 per cm³": 135, "1e21 per cm³": 42.0}, "defects_per_cm3_that_lower_it_by": {"a tenth": 2e+18, "half": 3.6e+19}, "with_1e20_defects_per_cm3": {"fall_at_300_K_percent": 67, "added_thermal_resistivity_at_300_K_m_K_per_kW": 5.0, "conductivity_at_300_K_with_part_of_the_scattering_W_per_m_K": {"the change of mass alone": 289, "the change of the bonds alone": 140}, "other_conductivities_W_per_m_K": {"across c, at 300 K": {"pure": 440, "with_defects": 139}, "along c, at 300 K": {"pure": 363, "with_defects": 128}, "at 200 K": {"pure": 888, "with_defects": 197}, "at 400 K": {"pure": 262, "with_defects": 107}, "at 600 K": {"pure": 151, "with_defects": 78.3}, "with boundaries that limit free paths to 20 nm, at 300 K": {"pure": 31.6, "with_defects": 22.9}, "with boundaries that limit free paths to 100 nm, at 300 K": {"pure": 92.0, "with_defects": 46.3}, "with boundaries that limit free paths to 1000 nm, at 300 K": {"pure": 230, "with_defects": 74.9}}, "below_which_half_of_the_heat_is_carried_by_relaxation_times_at_300_K": {"frequency_THz": {"pure": 4.9}, "free_path_nm": {"pure": 850}}, "mean_scattering_rates_of_phonons_at_300_K_per_ns": {"2 THz": {"by_their_mass_alone": 0.081, "in_the_pure_crystal": 2.2}, "3 THz": {"by_their_mass_alone": 0.45, "in_the_pure_crystal": 6.0}, "4 THz": {"by_the_defects": 59, "by_their_mass_alone": 1.7, "in_the_pure_crystal": 5.8}, "6 THz": {"by_the_defects": 57, "by_their_mass_alone": 16, "by_their_bonds_alone": 86, "in_the_pure_crystal": 23}, "8 THz": {"by_the_defects": 150, "by_their_mass_alone": 62, "by_their_bonds_alone": 140, "in_the_pure_crystal": 35}, "12 THz": {"by_the_defects": 140, "by_their_mass_alone": 27, "by_their_bonds_alone": 150, "in_the_pure_crystal": 100}}}, "lowest_resonance": {"frequency_THz": 2.9}, "the_guest's_neighbours": [{"to": "4 Si", "distance_Å": 2.63, "stretching_constant_eV_per_Å2": 5.1}], "C's_neighbours_in_the_pure_crystal": [{"to": "3 Si", "distance_Å": 1.88, "stretching_constant_eV_per_Å2": 10.4}, {"to": "1 Si", "distance_Å": 1.9, "stretching_constant_eV_per_Å2": 9.7}], "principal_stiffnesses_against_moving_that_atom_alone_eV_per_Å2": {"K": [5.2, 5.4, 5.9], "C in the pure crystal": [23.9, 24.5, 24.5]}}}, "structure": {"host": {"cell_in_Å": {"r²SCAN": {"a": 3.076, "c": 10.071}, "HSE06": {"a": 3.069, "c": 10.048}, "PBEsol": {"a": 3.079, "c": 10.08}}, "sites_in_r²SCAN": [["Si", "2a", 0.0, 0.0, 0.0], ["Si", "2b", 0.3333, 0.6667, 0.25], ["C", "2a", 0.0, 0.0, 0.1874], ["C", "2b", 0.3333, 0.6667, 0.4381]], "starting_structure": "a calculated one from the Alexandria database"}, "the_guest's_place_in_r²SCAN_as_fractions_of_the_cell": [0.333, 0.667, 0.436], "nearby_atoms_in_r²SCAN_in_Å_from_the_guest_with_x_along_a_and_y_in_the_plane_of_a_and_b": [["K", 0.0, 0.0, 0.0], ["Si", 0.0, -2.5, 0.92], ["Si", 0.0, 0.0, -2.66], ["Si", -2.17, 1.25, 0.92], ["Si", 2.16, 1.25, 0.91], ["C", -1.52, 2.7, 0.0], ["C", 1.58, -2.67, 0.0], ["C", 3.1, -0.03, 0.0], ["C", 1.53, 2.7, 0.0], ["C", -3.1, -0.03, 0.0], ["C", -1.57, -2.67, 0.0], ["C", 0.0, -1.83, -2.52], ["C", -1.58, 0.91, -2.52], ["C", 1.58, 0.91, -2.52], ["C", 0.0, -1.77, 2.59], ["C", -1.53, 0.89, 2.59], ["C", 1.53, 0.89, 2.59]]}, "notes": {"on all the methods": ["These values are for this defect alone, spread at random, with no clusters or precipitates. The higher concentrations may be far more than the crystal can dissolve.", "A charged defect comes with free carriers or with other defects that balance its charge, and their own scattering is left out, as is any heat that carriers conduct. For a shallow dopant, the free carriers can scatter more than the dopant does.", "The charge's pull on the ions is included only within the supercell. In 16 tests in r²SCAN, carrying it on to 11 Å by Coulomb's law typically raised the added resistivity by about 10% (from −4 to +21%), so it's probably a little low here, unless other charges screen that pull. The rates at the lowest frequencies typically rose by half, and at most nearly threefold, while some others fell. In 56 more tests it moved the lowest resonance by over 10% in about a tenth, and at most by a factor of two.", "Scattering by the defect's spin, or by its hopping between equivalent distortions, is left out.", "Spin–orbit coupling is left out.", "In r²SCAN, the added resistivity at 1e20 per cm³ changes by 3.1% without the finest mesh of wavevectors, by relaxation times.", "In the small supercell, one k-point leaves a force of up to 0.14 eV/Å in r²SCAN on the structure that was relaxed with several. So the defect feels its periodic images strongly there, and the other methods' differences from r²SCAN are less sure.", "The pure crystal's own force constants and scattering rates were calculated once beforehand, in 392 core-hours, which the runs below leave out.", "VASP prints its BRMIX warning once in a charged cell's first, rough run, since that starts from neutral atoms' density. That one is harmless."], "on PBEsol": ["Its highest filled level lies only 0.33 eV below the lowest empty one of that spin. The force constants are sensitive to that gap, and phonons may also scatter by exciting the electrons, which is left out.", "Left free, it lost some of the symmetry of r²SCAN's structure in the small supercell, but gained only 4 meV by that. The single k-point lacks that symmetry too and is the likely cause, so it was relaxed again with the symmetry held, and that is the structure used. "]}, "run_times": ["r²SCAN relaxation in VASP, 3 runs (72 to 256 atoms): 735 to 2,815 s each on 32 vCPUs (AMD EPYC, Intel Xeon).", "r²SCAN relaxation in VASP (72 atoms): 252 s on 16 vCPUs (AMD EPYC).", "r²SCAN force constants in VASP, 3 runs (72 atoms): 739 to 1,573 s each on 16 vCPUs (AMD EPYC).", "the change in the force constants, and the supercell's stability, 4 runs: 1 to 2 s each on 4 vCPUs (AMD EPYC, Intel Xeon).", "r²SCAN force constants in VASP, 11 runs (256 atoms): 2,663 to 5,064 s each on 32 vCPUs (AMD EPYC, Intel Xeon).", "the T-matrix, and the Boltzmann equation in phono3py, 3 runs: 238 to 363 s each on 16 vCPUs (AMD EPYC).", "the scattering's phase shifts, for any resonances, 3 runs: 61 to 94 s each on 16 vCPUs (AMD EPYC).", "HSE06 relaxation in VASP (72 atoms): 563 s on 16 vCPUs (Intel Xeon).", "HSE06 single point, with the orbitals' phases, in VASP (72 atoms): 256 s on 16 vCPUs (Intel Xeon).", "HSE06 force constants in VASP, 6 runs (72 atoms): 1,103 to 2,339 s each on 16 vCPUs (AMD EPYC, Intel Xeon).", "PBEsol relaxation in VASP, 2 runs (72 atoms): 243 to 348 s each on 16 vCPUs (AMD EPYC).", "PBEsol force constants in VASP, 2 runs (72 atoms): 841 to 3,071 s each on 16 vCPUs (AMD EPYC, Intel Xeon)."]}